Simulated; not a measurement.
{"formula": "Na2CdTiF8", "space_group": "Cmmm", "property": "band gap", "method": {"name": "HSE06, without phonons or spin–orbit coupling, but for the values that name the coupling", "program": "dft", "known_error": "We have no test on such crystals, and in our tests on other compounds of early transition metals HSE06 was usually wider than the measured gap, mostly an edge of absorption, by 0.4 to 1.0 eV."}, "notes": ["Coordinates of k are in the reciprocal axes of the conventional cell."], "values": {"band_gap_eV": 5.49, "gap_type": "indirect", "valence_top_at": "zone-boundary point k = (0.5, 0.5, 0.5)", "conduction_bottom_at": "Γ", "least_direct_gap_eV": 5.6, "least_direct_gap_at": "zone-boundary point k = (0.5, 0.5, 0.5)", "band_gap_with_spin_orbit_eV": 5.49}, "structure": {"cell": {"a": 6.906, "b": 7.12, "c": 6.835}, "sites": [["Na", "4k", 0, 0, 0.2515], ["Cd", "2b", 0.5, 0, 0], ["Ti", "2c", 0.5, 0, 0.5], ["F", "4g", 0.203, 0, 0], ["F", "4h", 0.2304, 0, 0.5], ["F", "8n", 0, 0.3191, 0.2987]], "relaxed_in": "r²SCAN", "starting_structure": "a calculated one from the Alexandria database"}, "ground_state": {"method": "r²SCAN", "program": "dft", "energy_above_hull_meV_per_atom": 62, "band_gap_eV": 3.96, "magnetic_order": "none"}, "notes_on_the_results": {"notes": ["Spin–orbit coupling doesn't change the gap in r²SCAN on this structure, and so is taken not to change HSE06's."]}, "run_times": {"this_property": ["HSE06 single point (12 atoms, 32 k-points): 8 s on 16 vCPUs (AMD EPYC).", "r²SCAN+SOC single point with band energies (12 atoms, 72 k-points, with a search for the band edges over many further k-points): 12 s on 16 vCPUs (Intel Xeon).", "Together these used 5.3 vCPU-minutes.", "Of these, the runs added for a study of the band edges with spin–orbit coupling (methods run: r²SCAN+SOC) used 3.2 vCPU-minutes.", "A calculation may also rest on runs that weren't added for it."]}}